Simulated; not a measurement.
{"formula": "ZnCoON", "space_group": "P4/nmm", "property": "band gap", "method": {"name": "HSE06, without phonons or spin–orbit coupling", "program": "dft", "known_error": "In our tests on 44 magnetic insulators of 3d metals, HSE06 missed the measured gap, mostly an edge of absorption, by 0.7 eV on average, and was usually too wide."}, "notes": ["Whether the gap is direct is judged in the zone of the magnetic cell, which is twice as large as the crystal's primitive cell and folds its bands.", "The remaining notes are on the crystal's structure and ground state.", "r²SCAN can choose the wrong magnetic order, or give one to a crystal that really has none."], "caution": "The crystal's structure or ground state is in some doubt; see the notes after the results.", "structure": {"origin_choice": 2, "cell": {"a": 3.719, "c": 6.844}, "sites": [["Zn", "2a", 0.75, 0.25, 0], ["Co", "2c", 0.25, 0.25, 0.3964], ["O", "2b", 0.75, 0.25, 0.5], ["N", "2c", 0.25, 0.25, 0.1281]], "relaxed_in": "r²SCAN", "starting_structure": "a calculated one from the Open Quantum Materials Database"}, "values": {"band_gap_eV": 2.31, "gap_type": "indirect", "least_direct_gap_eV": 2.41}, "ground_state": {"method": "r²SCAN", "program": "dft", "energy_above_hull_meV_per_atom": 366, "band_gap_eV": 0.79, "magnetic_order": "antiferromagnetic", "kind_of_order_is_decided_in_this_method": false}, "notes_on_the_results": {"notes": ["The remaining notes are on the crystal's structure and ground state.", "The magnetic order is undecided, since the states that were compared may fill their orbitals differently."]}, "run_times": {"this_property": ["HSE06 single point with band energies (16 atoms, 32 k-points, bands at 2 k-points, spin-polarised): 34 s on 16 vCPUs (AMD EPYC)."]}}